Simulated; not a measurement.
{"series": "Responses to fields and strains: ZrO2 with 2 Ga on cation sites and 1 anion vacancy, in a cell of 32 formula units, as a (111) film", "what_changes": "the strain", "about": "These values are gathered from the members' own records, and the series may have further members that aren't given here. A pair of members is compared in the methods that have both. The methods disagree on it if two put it in opposite orders, each by more than any stated margin, and it's otherwise too close to tell if one is within that margin. Signs are counted likewise. A percentage is null where the mean size is within the margin. Agreement between methods doesn't show that they're right.", "quantities": [{"quantity": "the polar phase's static permittivity normal to the film", "methods_and_checks": ["DFT, for one domain at 0 K, from structures that the learned potential PET-MAD proposed. Each functional has its own relaxations. Against measurements, the static permittivity of stress-free cells in r²SCAN+rVV10 had errors of −31 to +145% (8 values) in HfO2 and its alloys and −11 to +27% (6 values) in ZrO2 and its alloys."], "members": [{"member": "-3%", "note": "No value in r²SCAN+rVV10. It relaxed to a structure nearer to the tetragonal phase."}, {"member": "-2%", "note": "No value in r²SCAN+rVV10. It relaxed to a structure nearer to the tetragonal phase."}, {"member": "-1%", "note": "In every method the polar cell lies 29 to 33% of the way from the pure phase to the tetragonal phase, so its piezoelectric constants can be far from an undistorted one's.", "r²SCAN+rVV10": 31.3, "r²SCAN": 30.3, "PBEsol": 31.4, "LDA": 34.2}, {"member": "0%", "r²SCAN+rVV10": 29.8, "r²SCAN": 30.5, "PBEsol": 30.9, "LDA": 29.8}, {"member": "1%", "r²SCAN+rVV10": 29.7, "r²SCAN": 30.4, "PBEsol": 30.3, "LDA": 30.1}, {"member": "2%", "note": "In r²SCAN the polar cell lies 27% of the way from the pure phase to the tetragonal phase, so its piezoelectric constants can be far from an undistorted one's.", "r²SCAN+rVV10": 33.5, "r²SCAN": 34.4, "PBEsol": 36.0, "LDA": 34.1}, {"member": "3%", "note": "In r²SCAN+rVV10 the polar cell lies 27% of the way from the pure phase to the monoclinic phase, so its piezoelectric constants can be far from an undistorted one's.", "r²SCAN+rVV10": 27.7}], "agreement": {"margin": 0.3, "all methods": {"on_each_member's_sign": {"agree": 4, "disagree": 0}, "on_each_pair's_order": {"agree": 2, "disagree": 0, "too_close_to_tell": 4}}, "r²SCAN against r²SCAN+rVV10": {"on_each_member's_sign": {"agree": 4, "disagree": 0}, "on_each_pair's_order": {"agree": 3, "disagree": 0, "too_close_to_tell": 3}, "mean_difference": 0.325, "mean_absolute_difference_as_percent_of_the_mean_size": 2.7, "mean_absolute_difference_in_changes_between_members_as_percent_of_their_mean_size": 44.2}, "PBEsol against r²SCAN+rVV10": {"on_each_member's_sign": {"agree": 4, "disagree": 0}, "on_each_pair's_order": {"agree": 5, "disagree": 0, "too_close_to_tell": 1}, "mean_difference": 1.07, "mean_absolute_difference_as_percent_of_the_mean_size": 3.5, "mean_absolute_difference_in_changes_between_members_as_percent_of_their_mean_size": 59.7}, "LDA against r²SCAN+rVV10": {"on_each_member's_sign": {"agree": 4, "disagree": 0}, "on_each_pair's_order": {"agree": 4, "disagree": 0, "too_close_to_tell": 2}, "mean_difference": 0.975, "mean_absolute_difference_as_percent_of_the_mean_size": 3.1, "mean_absolute_difference_in_changes_between_members_as_percent_of_their_mean_size": 69.0}}}, {"quantity": "the polar phase's e33, in C/m²", "methods_and_checks": ["DFT, for one domain at 0 K, from structures that the learned potential PET-MAD proposed. Each functional has its own relaxations. Signs are for an axis along the polarisation, as counted from the fluorite structure. This quantity wasn't checked against measurements in HfO2 or ZrO2."], "members": [{"member": "-3%", "note": "No value in r²SCAN+rVV10. It relaxed to a structure nearer to the tetragonal phase."}, {"member": "-2%", "note": "No value in r²SCAN+rVV10. It relaxed to a structure nearer to the tetragonal phase."}, {"member": "-1%", "note": "In every method the polar cell lies 29 to 33% of the way from the pure phase to the tetragonal phase, so its piezoelectric constants can be far from an undistorted one's.", "r²SCAN+rVV10": -1.68, "r²SCAN": -1.17, "PBEsol": -1.48, "LDA": -1.89}, {"member": "0%", "r²SCAN+rVV10": -1.41, "r²SCAN": -1.21, "PBEsol": -1.31, "LDA": -1.48}, {"member": "1%", "r²SCAN+rVV10": -1.21, "r²SCAN": -1.11, "PBEsol": -1.18, "LDA": -1.24}, {"member": "2%", "note": "In r²SCAN the polar cell lies 27% of the way from the pure phase to the tetragonal phase, so its piezoelectric constants can be far from an undistorted one's.", "r²SCAN+rVV10": -1.38, "r²SCAN": -1.7, "PBEsol": -1.48, "LDA": -1.29}, {"member": "3%", "note": "In r²SCAN+rVV10 the polar cell lies 27% of the way from the pure phase to the monoclinic phase, so its piezoelectric constants can be far from an undistorted one's.", "r²SCAN+rVV10": -1.24}], "agreement": {"margin": 0.015, "all methods": {"on_each_member's_sign": {"agree": 4, "disagree": 0}, "on_each_pair's_order": {"agree": 3, "disagree": 3}}, "r²SCAN against r²SCAN+rVV10": {"on_each_member's_sign": {"agree": 4, "disagree": 0}, "on_each_pair's_order": {"agree": 3, "disagree": 3}, "mean_difference": 0.122, "mean_absolute_difference_as_percent_of_the_mean_size": 19.9, "mean_absolute_difference_in_changes_between_members_as_percent_of_their_mean_size": 179.9}, "PBEsol against r²SCAN+rVV10": {"on_each_member's_sign": {"agree": 4, "disagree": 0}, "on_each_pair's_order": {"agree": 4, "disagree": 1, "too_close_to_tell": 1}, "mean_difference": 0.0575, "mean_absolute_difference_as_percent_of_the_mean_size": 7.6, "mean_absolute_difference_in_changes_between_members_as_percent_of_their_mean_size": 67.4}, "LDA against r²SCAN+rVV10": {"on_each_member's_sign": {"agree": 4, "disagree": 0}, "on_each_pair's_order": {"agree": 6, "disagree": 0}, "mean_difference": -0.055, "mean_absolute_difference_as_percent_of_the_mean_size": 7.0, "mean_absolute_difference_in_changes_between_members_as_percent_of_their_mean_size": 65.3}}}, {"quantity": "the polar phase's d33 with its plane clamped, in pm/V", "methods_and_checks": ["DFT, for one domain at 0 K, from structures that the learned potential PET-MAD proposed. Each functional has its own relaxations. Signs are for an axis along the polarisation, as counted from the fluorite structure. This quantity wasn't checked against measurements in HfO2 or ZrO2."], "members": [{"member": "-3%", "note": "No value in r²SCAN+rVV10. It relaxed to a structure nearer to the tetragonal phase."}, {"member": "-2%", "note": "No value in r²SCAN+rVV10. It relaxed to a structure nearer to the tetragonal phase."}, {"member": "-1%", "note": "In every method the polar cell lies 29 to 33% of the way from the pure phase to the tetragonal phase, so its piezoelectric constants can be far from an undistorted one's.", "r²SCAN+rVV10": -10.91, "r²SCAN": -9.16, "PBEsol": -9.02, "LDA": -13.65}, {"member": "0%", "r²SCAN+rVV10": -3.79, "r²SCAN": -4.68, "PBEsol": -3.44, "LDA": -2.06}, {"member": "1%", "r²SCAN+rVV10": -1.03, "r²SCAN": -1.38, "PBEsol": -0.97, "LDA": 0.27}, {"member": "2%", "note": "In r²SCAN the polar cell lies 27% of the way from the pure phase to the tetragonal phase, so its piezoelectric constants can be far from an undistorted one's.", "r²SCAN+rVV10": 2.51, "r²SCAN": 3.33, "PBEsol": 3.19, "LDA": 3.86}, {"member": "3%", "note": "In r²SCAN+rVV10 the polar cell lies 27% of the way from the pure phase to the monoclinic phase, so its piezoelectric constants can be far from an undistorted one's.", "r²SCAN+rVV10": 2.08}], "agreement": {"margin": 0.05, "all methods": {"on_each_member's_sign": {"agree": 3, "disagree": 1}, "on_each_pair's_order": {"agree": 6, "disagree": 0}}, "r²SCAN against r²SCAN+rVV10": {"on_each_member's_sign": {"agree": 4, "disagree": 0}, "on_each_pair's_order": {"agree": 6, "disagree": 0}, "mean_difference": 0.333, "mean_absolute_difference_as_percent_of_the_mean_size": 20.9, "mean_absolute_difference_in_changes_between_members_as_percent_of_their_mean_size": 21.1}, "PBEsol against r²SCAN+rVV10": {"on_each_member's_sign": {"agree": 4, "disagree": 0}, "on_each_pair's_order": {"agree": 6, "disagree": 0}, "mean_difference": 0.745, "mean_absolute_difference_as_percent_of_the_mean_size": 16.3, "mean_absolute_difference_in_changes_between_members_as_percent_of_their_mean_size": 13.5}, "LDA against r²SCAN+rVV10": {"on_each_member's_sign": {"agree": 3, "disagree": 1}, "on_each_pair's_order": {"agree": 6, "disagree": 0}, "mean_difference": 0.41, "mean_absolute_difference_as_percent_of_the_mean_size": 39.0, "mean_absolute_difference_in_changes_between_members_as_percent_of_their_mean_size": 31.3}}}, {"quantity": "the tetragonal phase's static permittivity normal to the film, with its fourfold axis at about 55° to the film's normal", "methods_and_checks": ["DFT, for one domain at 0 K, from structures that the learned potential PET-MAD proposed. Each functional has its own relaxations. Against measurements, the static permittivity of stress-free cells in r²SCAN+rVV10 had errors of −31 to +145% (8 values) in HfO2 and its alloys and −11 to +27% (6 values) in ZrO2 and its alloys."], "members": [{"member": "-3%", "note": "In r²SCAN+rVV10, r²SCAN and PBEsol the tetragonal cell has distorted with the cell's own period, and only 19 to 69% of the Hf and Zr that could have eight bonds keep them. That can halve its permittivity.", "r²SCAN+rVV10": 37.7, "r²SCAN": 31.8, "PBEsol": 42.1, "LDA": 42.2}, {"member": "-2%", "note": "In r²SCAN the tetragonal cell has distorted with the cell's own period, and only 53% of the Hf and Zr that could have eight bonds keep them. That can halve its permittivity. The other methods are in a less distorted form.", "r²SCAN+rVV10": 59.9, "r²SCAN": 38.5, "PBEsol": 66.1, "LDA": 43.4}, {"member": "-1%", "r²SCAN+rVV10": 52.8, "r²SCAN": 85.3, "PBEsol": 55.6, "LDA": 41.0}, {"member": "0%", "r²SCAN+rVV10": 40.8, "r²SCAN": 44.6, "PBEsol": 43.5, "LDA": 36.1}, {"member": "1%", "r²SCAN+rVV10": 35.9, "r²SCAN": 38.1, "PBEsol": 38.2, "LDA": 33.4}, {"member": "2%", "note": "In every method the tetragonal cell has distorted with the cell's own period, and only 53 to 69% of the Hf and Zr that could have eight bonds keep them. That can halve its permittivity. The tetragonal phase's ions don't respond linearly to fields of ±1 MV/cm in r²SCAN+rVV10, so its linear values may hold only for much smaller ones.", "r²SCAN+rVV10": 35.8, "r²SCAN": 34.8, "PBEsol": 36.0, "LDA": 33.1}, {"member": "3%", "note": "In every method the tetragonal cell has distorted with the cell's own period, and only 50 to 57% of the Hf and Zr that could have eight bonds keep them. That can halve its permittivity.", "r²SCAN+rVV10": 29.8, "r²SCAN": 30.7, "PBEsol": 31.1, "LDA": 28.6}], "agreement": {"margin": 0.4, "all methods": {"on_each_member's_sign": {"agree": 7, "disagree": 0}, "on_each_pair's_order": {"agree": 13, "disagree": 6, "too_close_to_tell": 2}}, "r²SCAN against r²SCAN+rVV10": {"on_each_member's_sign": {"agree": 7, "disagree": 0}, "on_each_pair's_order": {"agree": 15, "disagree": 4, "too_close_to_tell": 2}, "mean_difference": 1.59, "mean_absolute_difference_as_percent_of_the_mean_size": 23.1, "mean_absolute_difference_in_changes_between_members_as_percent_of_their_mean_size": 142.6}, "PBEsol against r²SCAN+rVV10": {"on_each_member's_sign": {"agree": 7, "disagree": 0}, "on_each_pair's_order": {"agree": 20, "disagree": 0, "too_close_to_tell": 1}, "mean_difference": 2.84, "mean_absolute_difference_as_percent_of_the_mean_size": 6.8, "mean_absolute_difference_in_changes_between_members_as_percent_of_their_mean_size": 19.1}, "LDA against r²SCAN+rVV10": {"on_each_member's_sign": {"agree": 7, "disagree": 0}, "on_each_pair's_order": {"agree": 18, "disagree": 2, "too_close_to_tell": 1}, "mean_difference": -4.99, "mean_absolute_difference_as_percent_of_the_mean_size": 15.0, "mean_absolute_difference_in_changes_between_members_as_percent_of_their_mean_size": 66.9}}}, {"quantity": "the monoclinic phase's static permittivity normal to the film, with its long axis (when stress-free) at about 55° to the film's normal, its twofold axis at about 55° to the film's normal and the normal within its obtuse angle", "methods_and_checks": ["DFT, for one domain at 0 K, from structures that the learned potential PET-MAD proposed. Each functional has its own relaxations. Against measurements, the static permittivity of stress-free cells in r²SCAN+rVV10 had errors of −31 to +145% (8 values) in HfO2 and its alloys and −11 to +27% (6 values) in ZrO2 and its alloys."], "members": [{"member": "1%", "r²SCAN+rVV10": 23.1, "r²SCAN": 24.5, "PBEsol": 23.9, "LDA": 22.0}, {"member": "2%", "r²SCAN+rVV10": 40.9, "r²SCAN": 22.9, "PBEsol": 23.7, "LDA": 21.9}, {"member": "3%", "r²SCAN+rVV10": 22.0, "r²SCAN": 21.8, "PBEsol": 22.4, "LDA": 21.8}], "agreement": {"margin": 0.2, "all methods": {"on_each_member's_sign": {"agree": 3, "disagree": 0}, "on_each_pair's_order": {"agree": 0, "disagree": 1, "too_close_to_tell": 2}}, "r²SCAN against r²SCAN+rVV10": {"on_each_member's_sign": {"agree": 3, "disagree": 0}, "on_each_pair's_order": {"agree": 2, "disagree": 1}, "mean_difference": -5.6, "mean_absolute_difference_as_percent_of_the_mean_size": 22.8, "mean_absolute_difference_in_changes_between_members_as_percent_of_their_mean_size": 102.6}, "PBEsol against r²SCAN+rVV10": {"on_each_member's_sign": {"agree": 3, "disagree": 0}, "on_each_pair's_order": {"agree": 2, "disagree": 0, "too_close_to_tell": 1}, "mean_difference": -5.33, "mean_absolute_difference_as_percent_of_the_mean_size": 21.4, "mean_absolute_difference_in_changes_between_members_as_percent_of_their_mean_size": 95.2}, "LDA against r²SCAN+rVV10": {"on_each_member's_sign": {"agree": 3, "disagree": 0}, "on_each_pair's_order": {"agree": 0, "disagree": 0, "too_close_to_tell": 3}, "mean_difference": -6.77, "mean_absolute_difference_as_percent_of_the_mean_size": 23.6, "mean_absolute_difference_in_changes_between_members_as_percent_of_their_mean_size": 99.5}}}]}